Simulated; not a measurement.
{"formula": "CrSbO5", "space_group": "C2/c", "property": "lattice thermal conductivity", "of": {"temperature_K": 300}, "method": {"name": "the phonons' Boltzmann equation with three-phonon, four-phonon and isotope scattering but none by spins, and wave-like tunnelling between branches, on forces from r²SCAN+U", "program": "The DFT code, phono3py 4.13 and FourPhonon 1.3, with our own scripts for the force constants", "known_error": "In our test of r²SCAN near 300 K on 44 crystals that are bonded in three dimensions, it lay typically 13% above single crystals' measured values and 50% above polycrystals', and one in ten was off by a factor of 2. None of those was a metal or a magnet, or held hydrogen."}, "notes": ["The crystal is taken as perfectly ordered, and any mixing of its elements on one kind of site, as in a solid solution, would usually lower the conductivity, and greatly if their masses differ widely.", "The conductivity is a mean over directions, for the perfect lattice as it is at 0 K, whether or not that survives to this temperature.", "The force constants were fitted to the forces in 50 randomly displaced supercells, with Born charges found by perturbation theory with PBEsol+U, on the crystal as relaxed in that, with a U of 2.8 eV on Cr.", "The forces are those of the antiferromagnetic state that was calculated, at 0 K. Heat that the spins carry is left out, and so is their scattering of phonons. That scattering would lower the lattice's part, above all where the spins are disordered. In our test at 300 K, MnF₂, MnO and MnTe, and NiO and Fe₂O₃ with a U, came out at 0.7 to 1.4 times their measured conductivities, but Cr₂O₃ at 3.4 times.", "The strongest bonds set the cubic forces' share, which says little of a loosely held atom.", "The carriers' medians are weighted by the heat that each mode carries, and that of the free path needn't be the product of the other two. These medians follow whichever modes still carry the heat, so more scattering can raise them.", "Branches are counted from the lowest at each wavevector.", "The phonons' mesh has 490 wavevectors, and a listed mode's share of the heat is that of all its equivalent wavevectors together. The modes nearest Γ also stand for the longer waves that the mesh misses, so their shares, and those of the lowest frequencies, depend on the mesh.", "Tunnelling between branches is in the conductivity, and is left out of the shares of the heat and of the medians.", "An element's sites are numbered in the order in which the structure lists them.", "The heat capacity and the diffusivity too are the vibrations' alone.", "Wavevectors q are in the reciprocal axes of the conventional cell.", "The values leave out spin–orbit coupling.", "The remaining notes are on the crystal's structure and ground state.", "r²SCAN+U can choose the wrong magnetic order, or give one to a crystal that really has none."], "caution": "Some of these results are doubtful; see the notes after them.", "values": {"conductivity_W_per_m_K": 9.5, "conductivity_by_axis_W_per_m_K": {"a": 9.0, "b": 7.1, "c": 12}, "isotopically_pure_conductivity_W_per_m_K": 9.5, "conductivity_in_100_nm_grains_W_per_m_K": 6.1, "conductivity_by_axis_within_one_100_nm_grain_W_per_m_K": {"a": 6.0, "b": 4.7, "c": 7.6}, "frequency_below_which_heat_is_carried_in_100_nm_grains_cm-1": {"50%": 76, "90%": 200}, "percent_of_heat_by_the_lowest_three_branches_in_100_nm_grains": 65, "lattice_thermal_diffusivity_mm2_per_s": 4.4, "isochoric_heat_capacity_MJ_per_m3_K": 2.16, "heat_carriers": {"median_free_path_nm": 48, "median_speed_km_per_s": 3.0, "median_lifetime_ps": 14, "percent_of_heat_capacity_that_carries_half_the_heat": 1.5}, "frequency_below_which_heat_is_carried_cm-1": {"50%": 63, "90%": 150}, "percent_of_heat_by_frequency_cm-1": {"0 to 25": 8, "25 to 50": 25, "50 to 75": 30, "75 to 100": 14, "100 to 125": 9, "125 to 150": 5, "150 to 175": 2, "175 to 200": 1, "200 to 225": 1, "225 to 250": 1, "over 250": 4}, "percent_of_heat_by_branch": {"1": 24, "2": 31, "3": 20, "4": 8, "5": 3, "6": 3, "7 to 42": 9}, "modes_that_carry_the_most_heat": [{"branch": 3, "at": "q = (0, 0, 1/7)", "equivalent_wavevectors": 2, "frequency_cm-1": 47, "speed_km_per_s": 6.2, "lifetime_ps": 43, "percent_of_heat": 2.7}, {"branch": 3, "at": "q = (1/7, 0, −1/7)", "equivalent_wavevectors": 2, "frequency_cm-1": 47, "speed_km_per_s": 6.2, "lifetime_ps": 34, "percent_of_heat": 2.2}, {"branch": 2, "at": "q = (0, 0, 1/7)", "equivalent_wavevectors": 2, "frequency_cm-1": 29, "speed_km_per_s": 4.2, "lifetime_ps": 75, "percent_of_heat": 2.1}, {"branch": 3, "at": "q = (1/7, 1/5, −1/7)", "equivalent_wavevectors": 4, "frequency_cm-1": 52, "speed_km_per_s": 5.2, "lifetime_ps": 26, "percent_of_heat": 2.1}, {"branch": 3, "at": "q = (0, 1/5, 1/7)", "equivalent_wavevectors": 4, "frequency_cm-1": 53, "speed_km_per_s": 4.8, "lifetime_ps": 23, "percent_of_heat": 1.7}, {"branch": 3, "at": "q = (0, 1/5, 0)", "equivalent_wavevectors": 2, "frequency_cm-1": 40, "speed_km_per_s": 4.9, "lifetime_ps": 35, "percent_of_heat": 1.6}, {"branch": 2, "at": "q = (1/7, 0, 0)", "equivalent_wavevectors": 2, "frequency_cm-1": 23, "speed_km_per_s": 3.0, "lifetime_ps": 100, "percent_of_heat": 1.6}, {"branch": 2, "at": "q = (0, 1/5, 1/7)", "equivalent_wavevectors": 4, "frequency_cm-1": 43, "speed_km_per_s": 4.0, "lifetime_ps": 30, "percent_of_heat": 1.5}], "heat_capacity_weighted_anharmonic_linewidth_percent_of_frequency": 1.7, "cubic_forces_at_classical_thermal_displacements_percent_of_harmonic": 16, "four_phonon_percent_of_heat_carrying_phonons_scattering": 13, "tunnelling_percent_of_conductivity": 3}, "structure": {"cell": {"a": 6.821, "b": 8.603, "c": 7.157, "beta": 112.81}, "sites": [["Cr", "4e", 0, 0.3328, 0.25], ["Sb", "4a", 0, 0, 0], ["O", "4e", 0, 0.9167, 0.25], ["O", "8f", 0.0971, 0.2103, 0.1213], ["O", "8f", 0.1915, 0.4429, 0.421]], "relaxed_in": "r²SCAN+U (U = 1 eV on Cr)", "starting_structure": "a calculated one from the Open Quantum Materials Database"}, "ground_state": {"method": "r²SCAN+U", "program": "dft", "energy_above_hull_meV_per_atom": 120, "magnetic_order": "antiferromagnetic"}, "notes_on_the_results": {"notes": ["Those differ slightly, which adds to the error of any difference between the runs, and can by itself fail a check.", "The conductivity would be 16% higher without four-phonon scattering, and 1% lower in the relaxation-time approximation.", "Our own correction for the longest sound waves, which phono3py's mesh samples poorly, gives 12% of the conductivity.", "The grains' walls are taken to scatter every phonon. The conductivity in grains includes 0.29 W/(m K) of tunnelling, which was calculated again with the walls' scattering added to the modes' widths. The values by axis within one grain include tunnelling.", "Tunnelling isn't calculated again for the mean values without four-phonon scattering and with one isotope of each element, but is held at 0.29 W/(m K).", "By the fitted force constants, the lowest optical mode at Γ is 68 cm⁻¹, with 77% of its kinetic energy on O (47% on O3 and 16% on O2) and 23% on Cr; and the lowest mode of the waves that double the cell, at q = (1/2, 1/2, 0), is 52 cm⁻¹, with 47% of its kinetic energy on Sb, 30% on O (14% on O2 and 11% on O3) and 23% on Cr. A mode can be low because its atoms are heavy, so these shares needn't show which atom is held most loosely.", "A separate calculation of its harmonic spectrum, by frozen waves, found no imaginary mode at its own wavevectors.", "The remaining notes are on the crystal's structure and ground state.", "In our tests on oxides of tetravalent or pentavalent Cr, so narrow a gap in r²SCAN with a U was typically a quarter of HSE06's. So it may be several times too narrow, though the only one that we could set against measurement was too wide."]}, "run_times": {"this_property": ["Drawing of randomly displaced supercells: 3 s on 4 vCPUs (AMD EPYC).", "r²SCAN+U single point, 53 runs (spin-polarised): from 37 s (84 atoms, 6 k-points) to 7.1 min (140 atoms, 4 k-points) on 16 vCPUs (AMD EPYC), summing to 2.1 h.", "r²SCAN+U single point (112 atoms, 6 k-points, spin-polarised): 6.4 min on 16 vCPUs (AMD EPYC).", "PBEsol+U single point, 2 runs (28 atoms, 24 k-points, spin-polarised): 19 to 27 s each on 4 vCPUs (AMD EPYC).", "PBEsol+U single point, 2 runs (28 atoms, spin-polarised): 18 s (120 k-points) and 33 s (128 k-points) on 16 vCPUs.", "PBEsol+U search for the lowest filling of the orbitals (28 atoms, 8 k-points, spin-polarised, light settings): 2.3 min on 4 vCPUs (AMD EPYC).", "PBEsol+U relaxation (28 atoms, 48 k-points, spin-polarised, 6 steps): 20 s on 16 vCPUs (AMD EPYC).", "PBEsol+U single point with band energies, 2 runs (28 atoms, 120 k-points, spin-polarised): 38 s (bands at 40 k-points) and 42 s (bands at 127 k-points) on 16 vCPUs (AMD EPYC).", "PBEsol+U DFPT permittivity and Born charges with their ground state (28 atoms, 60 k-points, further k-points of its own for the field's response, spin-polarised): 2.7 min on 16 vCPUs (Intel Xeon).", "phono3py and FourPhonon, phonon Boltzmann transport with three-phonon scattering and randomly sampled four-phonon processes, after a fit of force constants to given forces (14 atoms, 490 three-phonon q-points): 9.6 min on 16 vCPUs (Intel Xeon).", "Together these used 39 vCPU-hours."]}}